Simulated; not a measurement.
{"material": "amorphous Al₀.₈Zr₀.₂O₁.₆ on Si", "family": "amorphous insulators on silicon, germanium and other cubic channels", "design": {"channel": "Si", "host": "Al", "guest": "Zr", "share": 0.2, "nitrogen": 0}, "what": "one cell of amorphous Al₀.₈Zr₀.₂O₁.₆", "formula": "Al36Zr9O72", "method": "Quenched from the melt with the learned potential PET-MAD, which also gave the vibrations, and relaxed with its cell in r²SCAN (our DFT code). The gap with vibrations is from one snapshot, so its difference from the gap at rest is noisy. A gap is at Γ. It passes over one filled level for every 20 anions, and up to as many empty ones that are spread over fewer than ten atoms. The number of empty levels that are passed over is 3 in r²SCAN, 3 in HSE06, and in dielectric-dependent PBE0 3 at rest and 2 in the snapshot. So those four gaps may not all end on the same level. With 2 empty levels passed over in each, and the same filled ones, the gaps would be 4.51, 5.69, 7.27 and 7.13 eV. Our DFT code is version 0.2.0, and VASP is version 6.6.1, in our patched build r10. PET-MAD gives forces in two ways, as the gradient of its energy and by a quicker direct prediction, which needn't agree with it. This cell was quenched with the gradient, and the glasses in the method's own check against measurements with the direct forces. The optical permittivity is from r²SCAN in VASP.", "check_against_measurements": {"summary": "This method failed its check, against internal photoemission from one group on 12 channels and photoemission from seven groups on silicon. Between channels, a change in the insulator's conduction edge over the channel's valence edge was 0.68 eV off (root mean square), where 0.5 was allowed and predicting no change gives 0.70. A change of insulator was 0.69 eV off for electrons, against 0.64, and 0.87 for holes, against 0.92. Without silica, both were about twice as far off as predicting no change. Against internal photoemission, the conduction edges of insulators other than silica lay 0.5 eV too low on silicon, on average, and 0.5 eV too high on germanium. Barriers for holes were 0.7 eV too high on average, and Al₂O₃'s and HfO₂'s on silicon 0.9 to 2.3 eV too high. Nine of the alloy channels weren't compared, SiGe among them. The channel's gap, which the barrier for electrons subtracts, is unchecked, as are the density, the permittivity and the bonds.", "properties": {}}, "caveats": ["By our own rule, a cell is partly crystallised if its cations' strongest Bragg peak is over half a perfect crystal's. Glassy ones have 0.15 to 0.4 of it, and some lie between.", "The hybrid's gaps of these glasses can miss those of real films by about 2 eV either way. Silica's is 9.9 eV against a measured 8.9 (Afanas'ev and Stesmans, 2000)."], "quench_ps": 14.1, "partly_crystallised": false, "density_g_cm3": 3.496, "optical_permittivity_zz": 3.029, "gap_ev": {"r2scan": 4.742, "hse06": 5.897, "dielectric_dependent_pbe0": 7.463, "dielectric_dependent_pbe0_with_vibrations": 7.135}, "cations": {"Al": {"anions_around": 4.417, "median_bond_angstrom": 1.797}, "Zr": {"anions_around": 6.444, "median_bond_angstrom": 2.142}}, "largest_force_left_ev_angstrom": 0.037, "structure_from_learned_potential": {"lattice_angstrom": [[11.181, 0.0, 0.0], [0.0, 11.181, 0.0], [0.0, 0.0, 11.181]], "sites_fractional": [["Al", 0.8942, 0.3367, 0.3614], ["O", 0.4097, 0.3859, 0.7854], ["Al", 0.3078, 0.4058, 0.9084], ["O", 0.7654, 0.5473, 0.7337], ["O", 0.8201, 0.7332, 0.8455], ["O", 0.7246, 0.0637, 0.7464], ["O", 0.1307, 0.0112, 0.9985], ["Al", 0.7198, 0.4626, 0.8651], ["O", 0.4643, 0.1127, 0.3367], ["Al", 0.6386, 0.744, 0.1785], ["O", 0.1421, 0.2714, 0.6473], ["O", 0.0446, 0.6256, 0.778], ["O", 0.5544, 0.6383, 0.6759], ["O", 0.0446, 0.3546, 0.3093], ["Al", 0.9174, 0.2851, 0.9856], ["O", 0.9737, 0.2959, 0.4999], ["O", 0.0875, 0.4879, 0.5929], ["O", 0.8095, 0.4226, 0.9849], ["O", 0.8089, 0.3993, 0.2318], ["O", 0.9014, 0.6235, 0.1017], ["O", 0.0678, 0.8756, 0.6956], ["O", 0.3858, 0.1882, 0.6381], ["O", 0.0142, 0.7706, 0.2799], ["O", 0.5233, 0.8442, 0.2613], ["O", 0.4192, 0.6359, 0.5059], ["Al", 0.6708, 0.675, 0.7818], ["Zr", 0.3342, 0.8059, 0.5291], ["O", 0.5272, 0.8447, 0.5144], ["Al", 0.7597, 0.8588, 0.9211], ["Al", 0.0426, 0.5684, 0.0582], ["Zr", 0.4402, 0.2794, 0.4793], ["O", 0.3345, 0.8973, 0.671], ["Al", 0.6619, 0.1924, 0.8259], ["O", 0.2139, 0.0712, 0.7741], ["O", 0.6174, 0.5808, 0.9063], ["O", 0.1445, 0.0285, 0.2808], ["Al", 0.977, 0.0036, 0.0453], ["Al", 0.1621, 0.1384, 0.9087], ["O", 0.7969, 0.2062, 0.9038], ["O", 0.933, 0.3729, 0.7426], ["O", 0.0157, 0.1931, 0.8881], ["Al", 0.5776, 0.6897, 0.5221], ["Al", 0.0066, 0.983, 0.5871], ["O", 0.6773, 0.0886, 0.1958], ["Al", 0.1713, 0.6874, 0.2809], ["O", 0.0305, 0.4034, 0.0495], ["O", 0.5414, 0.3116, 0.1615], ["O", 0.3378, 0.6566, 0.2861], ["Al", 0.5111, 0.9589, 0.3836], ["O", 0.2405, 0.8047, 0.1561], ["Al", 0.1226, 0.399, 0.184], ["O", 0.1433, 0.656, 0.9838], ["O", 0.5197, 0.1502, 0.8567], ["Al", 0.7237, 0.166, 0.4535], ["Al", 0.1308, 0.6284, 0.5338], ["Al", 0.8789, 0.0993, 0.8202], ["Al", 0.4049, 0.3851, 0.1673], ["Al", 0.0312, 0.9312, 0.2973], ["Al", 0.9814, 0.2563, 0.6493], ["O", 0.3287, 0.421, 0.5275], ["O", 0.3973, 0.4687, 0.0291], ["Al", 0.0588, 0.4676, 0.7446], ["Al", 0.473, 0.6004, 0.9725], ["Al", 0.1553, 0.8208, 0.0197], ["O", 0.9589, 0.939, 0.4379], ["O", 0.9242, 0.1636, 0.0962], ["O", 0.1876, 0.5395, 0.4057], ["O", 0.2227, 0.8147, 0.8743], ["O", 0.8564, 0.902, 0.6216], ["O", 0.9724, 0.685, 0.5386], ["O", 0.1235, 0.5597, 0.1924], ["O", 0.6231, 0.6061, 0.4005], ["O", 0.6586, 0.3457, 0.784], ["O", 0.8408, 0.1822, 0.3484], ["O", 0.9568, 0.1043, 0.6791], ["O", 0.8704, 0.9752, 0.9192], ["O", 0.6417, 0.8391, 0.8023], ["Al", 0.4047, 0.2254, 0.7959], ["O", 0.6148, 0.2659, 0.3859], ["Zr", 0.7235, 0.4047, 0.6144], ["Zr", 0.6761, 0.9282, 0.6392], ["Zr", 0.144, 0.362, 0.4712], ["O", 0.4414, 0.4332, 0.323], ["O", 0.7579, 0.2336, 0.5891], ["Zr", 0.8589, 0.7853, 0.4406], ["Zr", 0.645, 0.4562, 0.3195], ["O", 0.2652, 0.2128, 0.4394], ["O", 0.2608, 0.3358, 0.1788], ["O", 0.0003, 0.838, 0.0508], ["O", 0.7388, 0.8122, 0.0689], ["O", 0.9092, 0.9684, 0.1984], ["O", 0.6524, 0.0245, 0.4725], ["O", 0.2821, 0.2463, 0.9084], ["O", 0.1812, 0.7553, 0.4418], ["O", 0.3487, 0.9439, 0.411], ["Al", 0.8893, 0.7803, 0.1547], ["Al", 0.2301, 0.1438, 0.6303], ["O", 0.1867, 0.4733, 0.8375], ["O", 0.7762, 0.7667, 0.2817], ["Zr", 0.9374, 0.7449, 0.713], ["O", 0.5483, 0.4064, 0.5678], ["Al", 0.2108, 0.9147, 0.7595], ["O", 0.7875, 0.4333, 0.4458], ["Al", 0.8282, 0.1082, 0.2084], ["Al", 0.3499, 0.5423, 0.3963], ["Al", 0.7983, 0.5065, 0.118], ["Al", 0.3925, 0.7698, 0.1929], ["O", 0.3719, 0.6139, 0.8492], ["O", 0.6648, 0.5756, 0.1701], ["O", 0.2466, 0.6537, 0.6563], ["O", 0.155, 0.0381, 0.5376], ["Al", 0.2088, 0.6495, 0.836], ["Zr", 0.4038, 0.5334, 0.6743], ["O", 0.4912, 0.7127, 0.0823], ["Al", 0.5699, 0.1846, 0.2436], ["Al", 0.2391, 0.0589, 0.3946], ["O", 0.7252, 0.7476, 0.5658]]}, "structure_after_r2scan": {"lattice_angstrom": [[10.848, -0.279, -0.25], [-0.279, 11.229, -0.243], [-0.25, -0.243, 11.499]], "sites_fractional": [["Al", 0.9006, 0.3295, 0.3696], ["O", 0.4023, 0.399, 0.7951], ["Al", 0.2949, 0.4111, 0.908], ["O", 0.7685, 0.5297, 0.7543], ["O", 0.8383, 0.7339, 0.8481], ["O", 0.716, 0.068, 0.7445], ["O", 0.1325, 0.0195, 0.0091], ["Al", 0.7034, 0.4535, 0.8744], ["O", 0.4322, 0.0769, 0.2623], ["Al", 0.6425, 0.7418, 0.1715], ["O", 0.1638, 0.2636, 0.6487], ["O", 0.0464, 0.6245, 0.7598], ["O", 0.5425, 0.626, 0.6944], ["O", 0.0483, 0.353, 0.3159], ["Al", 0.9152, 0.2867, 0.9978], ["O", 0.9911, 0.2642, 0.492], ["O", 0.0976, 0.4771, 0.5816], ["O", 0.7901, 0.4178, 0.9992], ["O", 0.8031, 0.4117, 0.2508], ["O", 0.8913, 0.6243, 0.1095], ["O", 0.0572, 0.8719, 0.6923], ["O", 0.3982, 0.1851, 0.6606], ["O", 0.0272, 0.7914, 0.263], ["O", 0.5334, 0.836, 0.2515], ["O", 0.4287, 0.6297, 0.4982], ["Al", 0.6814, 0.6673, 0.7841], ["Zr", 0.3483, 0.8084, 0.5276], ["O", 0.5461, 0.8205, 0.5499], ["Al", 0.7764, 0.8526, 0.9283], ["Al", 0.0323, 0.5708, 0.0704], ["Zr", 0.4719, 0.2835, 0.5228], ["O", 0.3341, 0.898, 0.6707], ["Al", 0.655, 0.1877, 0.8277], ["O", 0.2147, 0.0649, 0.7864], ["O", 0.6156, 0.5799, 0.9081], ["O", 0.1541, 0.0353, 0.2916], ["Al", 0.9739, 0.0146, 0.0533], ["Al", 0.1653, 0.1376, 0.9154], ["O", 0.7988, 0.2166, 0.8978], ["O", 0.9307, 0.3593, 0.708], ["O", 0.0185, 0.1973, 0.8987], ["Al", 0.5883, 0.6613, 0.5482], ["Al", 0.0009, 0.9776, 0.5857], ["O", 0.6598, 0.0883, 0.1883], ["Al", 0.1731, 0.7187, 0.2668], ["O", 0.0235, 0.4084, 0.0645], ["O", 0.5213, 0.3044, 0.1347], ["O", 0.337, 0.6724, 0.2731], ["Al", 0.5183, 0.9654, 0.3392], ["O", 0.2461, 0.8191, 0.1457], ["Al", 0.1213, 0.415, 0.2009], ["O", 0.1235, 0.663, 0.9924], ["O", 0.5151, 0.1577, 0.8803], ["Al", 0.6925, 0.1621, 0.4305], ["Al", 0.1336, 0.617, 0.513], ["Al", 0.8806, 0.1063, 0.823], ["Al", 0.4081, 0.4007, 0.1595], ["Al", 0.0275, 0.9462, 0.3088], ["Al", 0.003, 0.2387, 0.6384], ["O", 0.3487, 0.4038, 0.5575], ["O", 0.3876, 0.4815, 0.0269], ["Al", 0.055, 0.469, 0.7257], ["Al", 0.4685, 0.6041, 0.9633], ["Al", 0.1465, 0.84, 0.0183], ["O", 0.9498, 0.9288, 0.4375], ["O", 0.9137, 0.1696, 0.101], ["O", 0.2122, 0.5116, 0.409], ["O", 0.2066, 0.8179, 0.8755], ["O", 0.8442, 0.8948, 0.6074], ["O", 0.9692, 0.6762, 0.5207], ["O", 0.1161, 0.5743, 0.2054], ["O", 0.6795, 0.6355, 0.4237], ["O", 0.6458, 0.3357, 0.776], ["O", 0.8227, 0.1855, 0.3457], ["O", 0.9502, 0.1002, 0.6821], ["O", 0.8677, 0.9876, 0.9216], ["O", 0.6498, 0.8333, 0.8153], ["Al", 0.4091, 0.2396, 0.8128], ["O", 0.5799, 0.2566, 0.3637], ["Zr", 0.7456, 0.3932, 0.6259], ["Zr", 0.6702, 0.9116, 0.66], ["Zr", 0.1687, 0.3418, 0.4712], ["O", 0.4626, 0.4673, 0.3032], ["O", 0.6667, 0.2289, 0.5698], ["Zr", 0.8369, 0.7699, 0.4419], ["Zr", 0.6551, 0.469, 0.3472], ["O", 0.3103, 0.2095, 0.4336], ["O", 0.26, 0.3555, 0.1866], ["O", 0.988, 0.8489, 0.046], ["O", 0.7423, 0.8085, 0.0673], ["O", 0.9096, 0.9814, 0.2008], ["O", 0.638, 0.0152, 0.4394], ["O", 0.2822, 0.2541, 0.9153], ["O", 0.1905, 0.7415, 0.428], ["O", 0.3749, 0.9451, 0.4157], ["Al", 0.8924, 0.7856, 0.1549], ["Al", 0.2406, 0.1274, 0.6453], ["O", 0.168, 0.473, 0.8404], ["O", 0.7836, 0.7751, 0.2751], ["Zr", 0.9274, 0.7366, 0.7], ["O", 0.588, 0.4459, 0.5342], ["Al", 0.2085, 0.9083, 0.757], ["O", 0.8077, 0.4149, 0.4641], ["Al", 0.8165, 0.1094, 0.2067], ["Al", 0.3599, 0.5603, 0.3702], ["Al", 0.7834, 0.505, 0.1307], ["Al", 0.3961, 0.7714, 0.175], ["O", 0.3528, 0.6252, 0.8526], ["O", 0.6564, 0.5776, 0.187], ["O", 0.2485, 0.6624, 0.6329], ["O", 0.15, 0.0338, 0.5522], ["Al", 0.1887, 0.6521, 0.8562], ["Zr", 0.3777, 0.5443, 0.6785], ["O", 0.4937, 0.7158, 0.0716], ["Al", 0.5432, 0.1833, 0.2142], ["Al", 0.2975, 0.0691, 0.3498], ["O", 0.7377, 0.7127, 0.6285]]}, "run_times": ["r²SCAN and HSE06 on the channel's crystal in our DFT code (8 atoms): 26 s on 16 vCPUs (Intel Xeon).", "melt and quench of the insulator on the channel with PET-MAD, 10 runs (234 atoms): 627 to 1,438 s each on 16 vCPUs (AMD EPYC, Intel Xeon).", "r²SCAN relaxation of the stack in our DFT code, 10 runs (234 atoms): 113 to 273 s each on 16 vCPUs (AMD EPYC, Intel Xeon).", "melt, quench and vibrations of the glass with PET-MAD, on its energy's gradient, 6 runs (117 atoms): 4,792 to 5,523 s each on 4 vCPUs (AMD EPYC).", "r²SCAN relaxation of the glass in our DFT code, 6 runs (117 atoms): 91 to 323 s each on 16 vCPUs (AMD EPYC, Intel Xeon).", "levels of the glass in our DFT code, once with HSE06 and twice with dielectric-dependent PBE0, 6 runs (117 atoms): 148 to 467 s each on 16 vCPUs (AMD EPYC, Intel Xeon)."]}